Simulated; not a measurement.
{"formula": "WSb3(PO4)6", "space_group": "R3", "property": "refractive index and optical absorption", "method": {"name": "r²SCAN+U by independent particles, moved to HSE06's gap, without excitons, local fields, phonons or spin–orbit coupling", "program": "dft", "known_error": "We have no test on magnets, and in our tests on 54 other crystals with direct gaps over 1.2 eV, it missed the refractive index measured below the gap by 3% on average."}, "notes": ["In a magnet one shift for all transitions is crude, and those within an ion's own shell, which colour many such crystals, are missing. If p, d or f levels of W and Sb form a band edge, spin–orbit coupling mixes them, which can brighten a weak or forbidden transition, though not one that parity forbids.", "The onsets share the error of HSE06's gap. We have no test on such magnets, and in our tests on 44 magnetic insulators of 3d metals HSE06 missed the measured gap by 0.7 eV on average.", "Coordinates of k are in the reciprocal axes of the conventional cell.", "The remaining notes are on the crystal's structure and ground state.", "r²SCAN+U can choose the wrong magnetic order, or give one to a crystal that really has none."], "caution": "Some of these results are doubtful; see the notes after them.", "structure": {"cell": {"a": 8.547, "c": 22.842}, "sites": [["W", "3a", 0, 0, 0.0037], ["Sb", "3a", 0, 0, 0.2113], ["Sb", "3a", 0, 0, 0.497], ["Sb", "3a", 0, 0, 0.7106], ["P", "9b", 0.013, 0.2836, 0.1068], ["P", "9b", 0.0391, 0.6699, 0.2692], ["O", "9b", 0.0506, 0.2092, 0.1634], ["O", "9b", 0.1017, 0.2537, 0.7672], ["O", "9b", 0.0675, 0.203, 0.0539], ["O", "9b", 0.0488, 0.8076, 0.5455], ["O", "9b", 0.1828, 0.7504, 0.3155], ["O", "9b", 0.1717, 0.7125, 0.9263], ["O", "9b", 0.1789, 0.7174, 0.6255], ["O", "9b", 0.1458, 0.4864, 0.1062]], "relaxed_in": "r²SCAN+U (U = 3 eV on W)", "starting_structure": "a calculated one from the Materials Project"}, "values": {"refractive_index_at_long_wavelengths": 1.88, "electronic_permittivity": 3.54, "refractive_index_at_589_nm": 1.72, "refractive_index_at_589_nm_by_polarisation": {"across c": 1.73, "along c": 1.69}, "birefringence_at_long_wavelengths": 0.018, "birefringence_at_589_nm": 0.045, "abbe_number": null, "onset_of_direct_absorption_at_1_per_μm_eV": 1.63, "onset_above_band_gap_eV": 0.49, "onset_of_direct_absorption_at_10_per_μm_eV": 1.71, "direct_absorption_at_589_nm_per_μm": 0.13, "efficiency_of_an_ideal_solar_cell_0.5_μm_thick_by_direct_absorption_percent": 10.6}, "ground_state": {"method": "r²SCAN+U", "program": "dft", "energy_above_hull_meV_per_atom": 45, "magnetic_order": "ferromagnetic", "kind_of_order_is_decided_in_this_method": false}, "notes_on_the_results": {"notes": ["Every transition is moved up by 0.60 eV, which makes the least direct gap 1.63 eV, as in HSE06. The band gap in HSE06 is 1.14 eV, and without a phonon or the flip of a spin nothing is absorbed between the two.", "The transition across r²SCAN+U's least direct gap, at the zone-boundary point k = (0.5, 0, 0.5), is weak: its Kane energy 2|p|²/m is 0.02 eV, as a mean over polarisations. No transition at that point up to 3.0 eV higher has a mean Kane energy of 1 eV. But absorption is strong just above that gap, so the transition across the least direct gap doesn't describe the edge.", "Up to 9 eV, the mean ε₂, smoothed by 0.1 eV, has 6 peaks, of which the lowest in energy and the most prominent are 2.1 at 1.7 eV, 2.8 at 4.7 eV, 5.0 at 5.8 eV and 3.1 at 6.3 eV.", "Light of 589 nm lies above the direct gap, so the index there is the real part of a complex one, which we haven't tested and which can change fast with the wavelength. The mean index rises by 0.3865 from 656 to 486 nm, for an Abbe number of 1.9, which doesn't count, since the crystal absorbs at or near those wavelengths.", "Sunlight (AM1.5G) offers 42.9 mA/cm² above the band gap of 1.14 eV, of which a film 500 nm thick on a mirror, with no reflection at its front, absorbs 14.1 by direct transitions. With only the radiative loss of a perfect absorber with that gap, a film's efficiency would be 10.6%.", "The remaining notes are on the crystal's structure and ground state.", "The crystal's relaxation moved far from the starting structure.", "Started from a learned potential's guess instead, DFT relaxes the crystal into another form, with space group P1 and 13.77 Å³ per atom, which is 23 meV per atom lower, and which the energy above the hull doesn't count.", "The magnetic order is undecided, since the lowest states are too close to rank with confidence. The spins lie 8.5 Å or more apart and hardly couple, so they would be paramagnetic at all but the lowest temperatures.", "The gap depends on the order: in r²SCAN+U and on the same k-points, another state, with opposed spins and no net moment, has a gap that is 0.07 eV wider.", "Where a spin is spread over several atoms, as here, the gap in r²SCAN+U was mostly from a tenth to nearly all of HSE06's in our tests."]}, "run_times": {"this_property": ["HSE06 single point with band energies (34 atoms, 16 k-points, bands at 2 k-points, spin-polarised): 89 s on 16 vCPUs (AMD EPYC).", "r²SCAN+U single point with independent-particle optics (34 atoms, 108 k-points, 225 bands, k·p interpolation between the k-points, spin-polarised): 1.7 min on 16 vCPUs (AMD EPYC).", "r²SCAN+U single point with independent-particle optics (34 atoms, 108 k-points, 1 k-point for the optics, 49 empty bands, spin-polarised): 87 s on 16 vCPUs (AMD EPYC).", "Together these used 74 vCPU-minutes."]}}